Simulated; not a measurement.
{"formula": "C4H7NO6", "space_group": "P2_1/c", "property": "spin–orbit splittings at the band edges", "method": {"name": "r²SCAN with spin–orbit coupling", "program": "dft", "known_error": "In our tests on 11 semiconductors with no atom heavier than tellurium, r²SCAN's split-off energies were typically 5% under the measured ones (in Carrier and Wei, arXiv:cond-mat/0403409), while its gaps are usually too narrow, and its spin splittings have had only one test against measurement (Sakano et al., arXiv:1205.3005)."}, "notes": ["The bands, and so the gap, were made self-consistent with spin–orbit coupling, with no atom moved.", "The crystal has an inversion, which with time reversal keeps every level twofold, so no band's spins are split.", "Coordinates of k are in the reciprocal axes of the conventional cell.", "The remaining notes are on the crystal's structure and ground state.", "In a crystal of molecules, the gap in r²SCAN+rVV10 was typically 35 to 45% narrower than by G₀W₀ in our tests."], "values": {"r²SCAN_gap_without_the_coupling_eV": 3.72, "r²SCAN_gap_with_the_coupling_eV": 3.72, "valence_top_at": "zone-boundary point k = (0, 0.5, 0)", "conduction_bottom_at": "near k = (0.5, 0.08, 0)", "valence_spin_splitting_meV": 0, "valence_spin_splitting_coefficient_α_eV_Å": 0, "conduction_spin_splitting_meV": 0, "conduction_spin_splitting_coefficient_α_eV_Å": 0}, "structure": {"cell": {"a": 10.313, "b": 5.608, "c": 11.395, "beta": 111.57}, "sites": [["C", "4e", -0.0006, 0.1935, 0.1203], ["C", "4e", 0.1295, 0.1584, 0.6748], ["C", "4e", 0.4245, 0.0109, 0.098], ["C", "4e", 0.4938, 0.2407, 0.6203], ["H", "4e", 0.1066, -0.028, 0.6843], ["H", "4e", 0.1891, 0.7031, 0.4972], ["H", "4e", 0.1874, 0.1718, 0.6119], ["H", "4e", 0.1726, 0.2193, 0.8643], ["H", "4e", 0.2333, 0.065, 0.2958], ["H", "4e", 0.316, 0.1765, 0.83], ["H", "4e", 0.4456, 0.5957, 0.0986], ["O", "4e", 0.0011, 0.0192, 0.8561], ["O", "4e", 0.1079, 0.685, 0.9541], ["O", "4e", 0.2951, 0.0019, 0.0563], ["O", "4e", 0.38, 0.7166, 0.8332], ["O", "4e", 0.4007, 0.0713, 0.5817], ["O", "4e", 0.4922, 0.1632, 0.8768], ["N", "4e", 0.2175, 0.2546, 0.7993]], "relaxed_in": "r²SCAN+rVV10", "starting_structure": "a measured one from the Crystallography Open Database"}, "ground_state": {"method": "r²SCAN+rVV10", "program": "dft", "energy_above_hull_meV_per_atom": 100, "magnetic_order": "none"}, "notes_on_the_results": {"notes": ["Without the coupling, neither edge is a threefold level that lies clear of the other bands, so no split-off energy is given.", "The remaining notes are on the crystal's structure and ground state.", "Its volume ends 7% smaller than in the measured structure from which it began. The calculation leaves out thermal and zero-point expansion."]}, "run_times": {"this_property": ["r²SCAN single point, 2 runs (72 atoms): 12 s (16 k-points) and 23 s (60 k-points) on 16 vCPUs (Intel Xeon).", "r²SCAN single point with band energies, 3 runs (72 atoms, 16 k-points): from 24 s (bands at 16 k-points) to 61 s (bands at 57 k-points) on 16 vCPUs (Intel Xeon), summing to 1.9 min.", "r²SCAN+SOC single point with band energies (72 atoms, 16 k-points, with a search for the band edges over many further k-points): 43 s on 16 vCPUs (Intel Xeon).", "Together these used 51 vCPU-minutes."]}}